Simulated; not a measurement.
{"formula": "AlSiS", "space_group": "R-3m", "property": "lattice thermal conductivity", "of": {"temperature_K": 300}, "method": {"name": "the phonons' Boltzmann equation with three-phonon, four-phonon and isotope scattering, and wave-like tunnelling between branches, on forces from r²SCAN+rVV10", "program": "The DFT code, phono3py 4.13 and FourPhonon 1.3, with our own scripts for the force constants", "known_error": "In our test of r²SCAN+rVV10 near 300 K on 14 crystals of layers or chains, and none of molecules, it was typically a factor of 1.4 from the measured value, and mostly too high."}, "notes": ["The conductivity is a mean over directions, for the perfect lattice as it is at 0 K, whether or not that survives to this temperature.", "The force constants were fitted to the forces in 124 randomly displaced supercells, with Born charges found by perturbation theory with r²SCAN.", "Across weak bonds the value is the least sure: in three layered crystals, other random supercells moved it by 11 to 24%, and the ratio of the best direction to the worst by up to 37%.", "The strongest bonds set the cubic forces' share, which says little of a loosely held atom.", "The carriers' medians are weighted by the heat that each mode carries, and that of the free path needn't be the product of the other two. These medians follow whichever modes still carry the heat, so more scattering can raise them.", "The carriers' speed along a direction is only its part that way, and the figures that name no direction are of the mean.", "Branches are counted from the lowest at each wavevector.", "The phonons' mesh has 2,025 wavevectors, and a listed mode's share of the heat is that of all its equivalent wavevectors together. The modes nearest Γ also stand for the longer waves that the mesh misses, so their shares, and those of the lowest frequencies, depend on the mesh.", "The grains' walls are taken to scatter every phonon. The values by axis within one grain include tunnelling.", "The crystal is taken as perfectly ordered, and any mixing of its elements on one kind of site, as in a solid solution, would usually lower the conductivity, and greatly if their masses differ widely.", "Wavevectors q are in the reciprocal axes of the conventional cell."], "caution": "Some of these results are doubtful; see the notes after them.", "structure": {"cell": {"a": 3.698, "c": 32.563}, "sites": [["Al", "6c", 0, 0, 0.2544], ["Si", "6c", 0, 0, 0.1799], ["S", "6c", 0, 0, 0.3828]], "relaxed_in": "r²SCAN+rVV10", "starting_structure": "a calculated one from the Alexandria database"}, "values": {"conductivity_W_per_m_K": 29, "conductivity_by_axis_W_per_m_K": {"a": 42, "b": 42, "c": 3.4}, "isotopically_pure_conductivity_W_per_m_K": 30, "conductivity_in_100_nm_grains_W_per_m_K": 15, "conductivity_by_axis_within_one_100_nm_grain_W_per_m_K": {"a": 22, "b": 22, "c": 1.3}, "frequency_below_which_heat_is_carried_in_100_nm_grains_cm-1": {"50%": 125, "90%": 208}, "percent_of_heat_by_the_lowest_three_branches_in_100_nm_grains": 44, "lattice_thermal_diffusivity_mm2_per_s": 18, "isochoric_heat_capacity_MJ_per_m3_K": 1.6, "heat_carriers": {"median_free_path_nm": 80, "median_speed_km_per_s": 3.3, "median_lifetime_ps": 23, "percent_of_heat_capacity_that_carries_half_the_heat": 3.9}, "heat_carriers_along_the_best_direction": {"median_speed_km_per_s": 2.8, "median_lifetime_ps": 22, "percent_of_heat_capacity_that_carries_half_the_heat": 2.7}, "heat_carriers_along_the_worst_direction": {"median_speed_km_per_s": 1.9, "median_lifetime_ps": 75, "percent_of_heat_capacity_that_carries_half_the_heat": 0.1}, "frequency_below_which_heat_is_carried_cm-1": {"50%": 100, "90%": 188}, "percent_of_heat_by_frequency_cm-1": {"0 to 25": 4, "25 to 50": 12, "50 to 75": 18, "75 to 100": 16, "100 to 125": 16, "125 to 150": 11, "150 to 175": 10, "175 to 200": 7, "200 to 225": 2, "over 225": 5}, "percent_of_heat_by_branch": {"1": 19, "2": 23, "3": 17, "4": 10, "5": 9, "6": 9, "7 to 18": 13}, "modes_that_carry_the_most_heat": [{"branch": 3, "at": "q = (1/15, 0, 0)", "equivalent_wavevectors": 6, "frequency_cm-1": 52, "speed_km_per_s": 7.2, "lifetime_ps": 60, "percent_of_heat": 2.4}, {"branch": 2, "at": "q = (1/15, 0, 0)", "equivalent_wavevectors": 6, "frequency_cm-1": 30, "speed_km_per_s": 4.2, "lifetime_ps": 160, "percent_of_heat": 2.2}, {"branch": 3, "at": "q = (1/15, 0, 1/3)", "equivalent_wavevectors": 6, "frequency_cm-1": 52, "speed_km_per_s": 7.0, "lifetime_ps": 62, "percent_of_heat": 1.9}, {"branch": 2, "at": "q = (0, 1/15, 1/3)", "equivalent_wavevectors": 6, "frequency_cm-1": 30, "speed_km_per_s": 4.1, "lifetime_ps": 170, "percent_of_heat": 1.8}, {"branch": 3, "at": "q = (0, 1/15, 1/3)", "equivalent_wavevectors": 6, "frequency_cm-1": 54, "speed_km_per_s": 7.0, "lifetime_ps": 52, "percent_of_heat": 1.6}, {"branch": 1, "at": "q = (1/15, 0, 0)", "equivalent_wavevectors": 6, "frequency_cm-1": 20, "speed_km_per_s": 3.3, "lifetime_ps": 160, "percent_of_heat": 1.3}, {"branch": 2, "at": "q = (1/15, 0, 1/3)", "equivalent_wavevectors": 6, "frequency_cm-1": 32, "speed_km_per_s": 4.1, "lifetime_ps": 110, "percent_of_heat": 1.2}, {"branch": 3, "at": "q = (1/15, 0, 2/3)", "equivalent_wavevectors": 6, "frequency_cm-1": 54, "speed_km_per_s": 6.6, "lifetime_ps": 52, "percent_of_heat": 1.1}], "heat_capacity_weighted_anharmonic_linewidth_percent_of_frequency": 0.52, "cubic_forces_at_classical_thermal_displacements_percent_of_harmonic": 16, "four_phonon_percent_of_heat_carrying_phonons_scattering": 7, "tunnelling_percent_of_conductivity": 0}, "ground_state": {"method": "r²SCAN+rVV10", "program": "dft", "energy_above_hull_meV_per_atom": 24, "magnetic_order": "none"}, "notes_on_the_results": {"notes": ["The conductivity would be 8% higher without four-phonon scattering, and 8% lower in the relaxation-time approximation.", "Our own correction for the longest sound waves, which phono3py's mesh samples poorly, gives 7% of the conductivity.", "By the fitted force constants, the lowest optical mode at Γ is 77 cm⁻¹, moving the atoms mostly perpendicular to c, with 55% of its kinetic energy on S and 45% on Al; and the lowest mode of the waves that double the cell, at q = (0, 0, 3/2), is 25 cm⁻¹, moving the atoms mostly perpendicular to c, with 36% of its kinetic energy on Si, 34% on S and 30% on Al. Under 40 cm⁻¹ the fit can be off by tens of cm⁻¹, and can hide a weak instability. A mode can be low because its atoms are heavy, so these shares needn't show which atom is held most loosely.", "A separate calculation of its harmonic spectrum, by frozen waves, found no imaginary mode at its own wavevectors.", "The remaining notes are on the crystal's structure and ground state.", "At its size, the gap in r²SCAN+rVV10 is typically 20 to 40% too narrow, by our tests, and can be under half the real one."]}, "run_times": {"this_property": ["Drawing of randomly displaced supercells: 1 s on 4 vCPUs (AMD EPYC).", "r²SCAN+rVV10 single point, 92 runs: from 3 s (30 atoms, 12 k-points) to 11 s (30 atoms, 20 k-points) on 16 vCPUs (AMD EPYC), summing to 9.6 min.", "r²SCAN+rVV10 single point, 36 runs: from 8 s to 16 s (both of those: 18 atoms, 18 k-points) on 4 vCPUs (AMD EPYC), summing to 6.4 min.", "r²SCAN DFPT permittivity and Born charges with their ground state (6 atoms, 128 k-points, 864-point k-mesh for the density and further k-points of its own for the field's response): 69 s on 4 vCPUs (AMD EPYC).", "phono3py and FourPhonon, phonon Boltzmann transport with three-phonon scattering and randomly sampled four-phonon processes, after a fit of force constants to given forces (6 atoms, 2,025 three-phonon q-points): 5.7 min on 16 vCPUs (AMD EPYC).", "Together these used 4.6 vCPU-hours."]}}